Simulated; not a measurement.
{"formula": "Sr5CaSe6", "space_group": "C2/m", "property": "surface energy and band edges", "of": {"face": "(1 0 -1)", "termination": "Sr5CaSe6, with Sr5CaSe6 at 3.10 Å beneath it as cut"}, "method": {"name": "r²SCAN+rVV10 on a slab, with HSE06 for the band edges that are marked so", "program": "dft", "known_error": "In our tests on ten faces, ionisation energies were on average 0.4 eV off in HSE06 and 0.8 in r²SCAN, and up to 1.1 and 1.7 too low (MgO), and seven faces' affinities 0.3 and 0.4 eV off on average, and up to 0.9 and 1.2; the surface energy is untested."}, "notes": ["The cut breaks 8.7 Sr–Se (3.09 to 3.16 Å) and 1.7 Ca–Se (3.03 Å) bonds per nm², for the two new faces together.", "The slab is bare and stoichiometric. A learned potential (PET-OMat) chose its cut and starting positions, from which r²SCAN+rVV10 relaxed it, with its middle held. A reconstruction may have been missed.", "The remaining notes are on the crystal's structure and ground state.", "The gap in r²SCAN+rVV10 is typically 20 to 30% too narrow, by our tests."], "structure": {"cell": {"a": 7.581, "b": 13.13, "c": 7.579, "beta": 109.49}, "sites": [["Sr", "2a", 0, 0, 0], ["Sr", "4g", 0, 0.3324, 0], ["Sr", "4h", 0, 0.1665, 0.5], ["Ca", "2d", 0, 0.5, 0.5], ["Se", "4i", 0.256, 0, 0.7455], ["Se", "8j", 0.2449, 0.3369, 0.7457]], "relaxed_in": "r²SCAN+rVV10", "starting_structure": "a calculated one from the Alexandria database", "slab": {"atoms": 72, "thickness_A": 18.6, "surface_cell": {"a": 8.75, "b": 13.13, "gamma": 90.0}}}, "values": {"surface_energy_J_per_m2": 0.52, "ionisation_energy_eV": 4.8, "electron_affinity_eV": 2.24, "ionisation_energy_hse06_eV": 5.06, "electron_affinity_hse06_eV": 2.02, "gap_at_face_eV": 2.56, "tensile_surface_stress_averaged_over_directions_N_per_m": 0.8, "outer_atoms_move_out_from_slab_middle_A": {"Se": 0.02, "Sr": -0.05, "Ca": -0.17}}, "ground_state": {"method": "r²SCAN+rVV10", "program": "dft", "energy_above_hull_meV_per_atom": 8, "magnetic_order": "none"}, "run_times": {"this_property": ["The learned potential PET-OMat, first guess at the structure, which DFT may not use (12 atoms): 9 s on 4 vCPUs (AMD EPYC).", "The learned potential PET-OMat, screening and relaxations of candidate slabs, 3 runs (at most 128 atoms): from 31 s (1 face) to 3.9 min (17 faces) on 16 vCPUs (AMD EPYC), summing to 4.9 min.", "r²SCAN+rVV10 relaxation in a fixed cell, 6 runs (cell with vacuum, 4 steps): from 19 s (24 atoms, 9 k-points) to 60 s (72 atoms, 4 k-points) on 16 vCPUs (AMD EPYC), summing to 3.6 min.", "r²SCAN+rVV10 single point, 8 runs (cell with vacuum): from 12 s (24 atoms, 9 k-points) to 54 s (72 atoms, 6 k-points) on 16 vCPUs (AMD EPYC), summing to 4.0 min.", "r²SCAN+rVV10 single point, 4 runs: from 10 s (12 atoms, 36 k-points) to 18 s (24 atoms, 4 k-points, cell with vacuum) on 4 vCPUs (AMD EPYC), summing to 52 s.", "r²SCAN+rVV10 single point with band energies, 3 runs (cell with vacuum): from 39 s (36 atoms, 9 k-points, bands at 20 k-points) to 3.4 min (72 atoms, 6 k-points, bands at 14 k-points) on 16 vCPUs (AMD EPYC), summing to 6.2 min.", "r²SCAN+rVV10 single point with band energies (12 atoms, 3×3×3 k-mesh, bands at 1 k-point): 8 s on 4 vCPUs (AMD EPYC).", "HSE06 single point with band energies, 2 runs (12 atoms, 3×3×3 k-mesh): 25 s (bands at 1 k-point) and 30 s (bands at 3 k-points) on 16 vCPUs (AMD EPYC).", "HSE06 single point, 3 runs (cell with vacuum): from 32 s (24 atoms, 4 k-points) to 77 s (48 atoms, 2 k-points) on 16 vCPUs (AMD EPYC), summing to 2.9 min.", "Together these used 6.1 vCPU-hours.", "These runs were for 3 cuts of its faces together."]}}